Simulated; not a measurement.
{"formula": "MnSnS3", "space_group": "Pnma", "property": "relaxed structure and formation energy", "method": {"name": "r²SCAN+rVV10", "program": "dft", "known_error": "On crystals of molecules or chains in our tests, it missed measured formation enthalpies by 0.07 eV per atom and volumes by 3% on average. Its competing phases and elements may have used one too. Put on one zero, their energies agreed within 0.13 meV per atom in nine of ten, but about one magnetic run in fifty ended in another state."}, "notes": ["A learned potential took the relaxation's first steps, and DFT finished it. No distortion of lower symmetry was looked for, except any that an order of spins or orbitals brings, so the crystal may be unstable against one.", "The values with spin–orbit coupling rest on a further run, with no atom moved and the spins started along c. All the others leave it out.", "The hull is built from a list of measured and predicted phases of these elements, in the same method. Most of those were relaxed by a learned potential and then loosely by DFT, which in a few left the potential's cell as it was.", "In our tests the cohesive energies of 22 transition metals missed by 0.4 eV per atom on average, and a compound carries its elements' errors in proportion.", "The states at the Fermi level are averaged over about 0.1 eV.", "A label such as S1 counts that element's sites, in the structure's order.", "Our list of phases has no other structure of this formula, so none was compared.", "Without a U, r²SCAN+rVV10 can turn an insulating sulfide or selenide with moments into a metal, as r²SCAN did GaV₄S₈ in our tests, though most such metals had no gap in HSE06 either.", "r²SCAN+rVV10 can give a metal moments that are too large, or that the real one lacks, and can choose the wrong order."], "values": {"formation_energy_eV_per_atom": -0.661, "energy_above_hull_meV_per_atom": 93, "cohesive_energy_eV_per_atom": 3.89, "band_gap_eV": 0.0, "states_at_fermi_level_per_eV_per_atom": 0.19, "unenhanced_sommerfeld_coefficient_mJ_per_K2_per_mol_of_atoms": 0.45, "density_g_per_cm3": 4.45, "volume_Å3_per_atom": 20.12, "magnetic_order": "ferromagnetic", "kind_of_order_is_decided_in_this_method": true, "net_moment_μB_per_formula_unit": 3.01, "formation_energy_with_spin_orbit_eV_per_atom": -0.657, "band_gap_with_spin_orbit_eV": 0.0, "dimensions_of_bonding": 1, "is_polar": false, "nearest_neighbours_Å": {"Mn–S": 2.34, "Sn–S": 2.58}, "neighbours": {"Mn": "6 S at 2.34 to 2.39 Å [MnS₆ octahedron, angles 83 to 97°]", "Sn": "6 S at 2.58 to 3.23 Å [2 more S at 3.50 Å]", "S1": "3 Mn (1 at 2.36 and 2 at 2.39 Å) and 1 Sn at 3.03 Å", "S2": "2 Mn at 2.38 Å (97° apart) and 3 Sn (1 at 2.71 and 2 at 3.23 Å)", "S3": "1 Mn at 2.34 Å and 2 Sn at 2.58 Å"}, "shortest_distances_of_other_pairs_Å": {"Mn–Mn": 3.5, "Sn–Sn": 3.56, "Mn–Sn": 3.64}, "lowest_mixture_of_other_formulas": [{"formula": "SnS2", "space_group": "P-3m1", "share_of_atoms": 0.6, "formation_energy_eV_per_atom": -0.521, "structure_is_from": "the Materials Project"}, {"formula": "MnS", "space_group": "F-43m", "share_of_atoms": 0.4, "formation_energy_eV_per_atom": -1.103, "structure_is_from": "the Materials Project"}], "energy_above_that_mixture_meV_per_atom": 93}, "structure": {"cell": {"a": 8.648, "b": 3.564, "c": 13.055}, "sites": [["Mn", "4c", 0.1574, 0.25, 0.0491], ["Sn", "4c", 0.0209, 0.25, 0.666], ["S", "4c", 0.0077, 0.25, 0.8978], ["S", "4c", 0.184, 0.25, 0.4891], ["S", "4c", 0.274, 0.25, 0.2107]], "relaxed_in": "r²SCAN+rVV10", "before_relaxation": {"source": "a calculated one from the Open Quantum Materials Database", "space_group": "Pnma", "cell": {"a": 8.779, "b": 3.549, "c": 13.234}, "sites": [["Mn", "4c", 0.1544, 0.25, 0.0489], ["Sn", "4c", 0.031, 0.25, 0.6664], ["S", "4c", 0.0085, 0.25, 0.9004], ["S", "4c", 0.1892, 0.25, 0.4908], ["S", "4c", 0.2628, 0.25, 0.2094]]}}, "notes_on_the_results": {"notes": ["Through its 6 S, Mn shares edges with 4 Mn and 3 Sn, and corners with 5 Sn. Through its 6 S, Sn shares edges with 3 Mn and 4 Sn, and corners with 5 Mn.", "The strongest bonds, judged by their lengths, form chains, and the shortest contact between those is Sn–S at 3.03 Å.", "The formation energy is relative to antiferromagnetic δ-Mn (lower in r²SCAN+rVV10 than its usual form), grey Sn and orthorhombic S₈.", "The MnS in the mixture lies 13 meV per atom below its usual form, which is in space group Fm-3m (COD 9008675).", "It has no gap, as the valence and conduction bands overlap, by at least 0.38 eV.", "With spin–orbit coupling it has no gap, as the valence and conduction bands, of both spins together, overlap by at least 0.38 eV. Without it there is none, as they overlap by at least 0.38 eV. The two overlaps come from different k-points, so a change in them needn't all be the coupling's."]}, "run_times": {"relaxation_and_ground_state": ["The learned potential PET-OMat, first guess at the structure, which DFT may not use (20 atoms): 8 s on 4 vCPUs (AMD EPYC).", "r²SCAN+rVV10 single point (20 atoms, 20 k-points, spin-polarised): 23 s on 4 vCPUs (AMD EPYC).", "r²SCAN+rVV10 single point, 14 runs (spin-polarised, light settings): from 14 s (20 atoms, 144 k-points) to 1.7 min (80 atoms, 32 k-points) on 16 vCPUs, summing to 6.7 min.", "r²SCAN+rVV10 relaxation, 5 runs (spin-polarised): from 32 s (20 atoms, 240 k-points, 2 steps) to 90 s (40 atoms, 112 k-points, 2 steps) on 16 vCPUs (AMD EPYC), summing to 4.5 min.", "r²SCAN+rVV10 single point with band energies, 4 runs (20 atoms, 224 k-points, spin-polarised): from 33 s (bands at 3 k-points) to 40 s (bands at 126 k-points) on 16 vCPUs (AMD EPYC), summing to 2.4 min.", "r²SCAN+rVV10 single point with density of states (20 atoms, 64 k-points, 512-point k-mesh for the density of states, spin-polarised): 32 s on 16 vCPUs (AMD EPYC).", "r²SCAN+rVV10+SOC single point with density of states (20 atoms, 64 k-points, 512-point k-mesh for the density of states): 8.8 min on 16 vCPUs (AMD EPYC).", "r²SCAN+rVV10+SOC single point with band energies (20 atoms, 64 k-points, bands at 20 k-points): 5.8 min on 16 vCPUs (AMD EPYC).", "Together these used 7.7 vCPU-hours."]}}